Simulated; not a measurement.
{"formula": "Mg3ZnGa", "space_group": "C2/m", "property": "plasma frequency and Fermi velocity", "method": {"name": "r²SCAN", "program": "The DFT code and BoltzTraP2 26.3.1", "known_error": "In our tests on 28 metals, its plasma frequencies missed the measured ones by 13% in the median and were mostly too high, most of all in the magnets Fe and FeSn, at 1.7 and 2.6 times the measured."}, "notes": ["BoltzTraP2 interpolated the bands from 12826 irreducible k-points. The sums over the Fermi surface are at 300 K, without spin–orbit coupling. The plasma frequency is Drude's, unscreened. All electrons are taken to have one mean free path λ, which isn't calculated. Correlations that make electrons heavier are left out."], "values": {"plasma_frequency_eV": 6.45, "rms_fermi_velocity_1e5_m_per_s": 10.1, "resistivity_times_mean_free_path_1e-16_ohm_m2": 12.5, "lowest_plasma_frequency_eV": 5.38, "highest_plasma_frequency_eV": 7.71, "resistivity_times_mean_free_path_along_best_axis_1e-16_ohm_m2": 9.49, "resistivity_times_mean_free_path_along_worst_axis_1e-16_ohm_m2": 16.9}, "structure": {"cell": {"a": 9.673, "b": 4.408, "c": 9.637, "beta": 107.74}, "sites": [["Mg", "4i", 0.0926, 0, 0.401], ["Mg", "4i", 0.2546, 0, 0.7395], ["Mg", "4i", 0.3996, 0, 0.0992], ["Zn", "4i", 0.3889, 0, 0.3953], ["Ga", "4i", 0.1115, 0, 0.1136]], "relaxed_in": "r²SCAN", "starting_structure": "a calculated one from the Alexandria database"}, "ground_state": {"method": "r²SCAN", "program": "dft", "energy_above_hull_meV_per_atom": 58, "magnetic_order": "none"}, "notes_on_the_results": {"notes": ["The plasma frequency is 7.71 eV at 5° from [101], 6.05 along b and 5.38 at 5° from [10−1], with a root mean square of 6.45. On their own k-mesh, these sums have 0.31 states per eV and atom at the Fermi level.", "The resistivity times λ is 9.49 × 10⁻¹⁶ Ω m² at 4° from [101], 13.3 along b and 16.9 at 4° from [10−1], with a harmonic mean of 12.5."]}, "run_times": {"this_property": ["r²SCAN single point with band energies, 17 runs (10 atoms, 240 k-points): from 9 s (bands at 112 k-points) to 62 s (bands at 2,565 k-points) on 16 vCPUs (AMD EPYC), summing to 8.6 min.", "BoltzTraP2, band interpolation and Boltzmann transport, 4 runs (10 atoms, 6 bands): from 10 s (112 irreducible k-points) to 28 s (2,101 irreducible k-points) on 4 vCPUs (AMD EPYC), summing to 66 s.", "BoltzTraP2, band interpolation and Boltzmann transport, 2 runs (10 atoms, 6 bands): 1.7 min (6,147 irreducible k-points) and 7.6 min (12,826 irreducible k-points) on 32 vCPUs (AMD EPYC).", "Together these used 7.3 vCPU-hours."]}}